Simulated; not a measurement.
{"formula": "SrCN2", "space_group": "R-3m", "property": "formation and cohesive energy", "units": {"formation energy": "eV per atom", "cohesive energy": "eV per atom"}, "notes": ["The measured volume is a single paper's, mostly at room temperature, and other papers' can differ from it by 1 or 2%.", "These energies are for 0 K, without zero-point motion, and without spin–orbit coupling unless their method names it.", "The starting structure is a measured one from the Crystallography Open Database, with 4 atoms in the primitive cell.", "A method without structure_from relaxed the crystal itself. Its time sums all of its runs on this crystal, with any search of magnetic orders. A method with structure_from starts from that ground state, whose runs its time leaves out, and so does one with relaxed_again_from, which then relaxes the crystal by its own method. Runs on elements and free atoms, which many crystals share, are mostly left out too. Machines differ, so like runs' times can differ severalfold. K-points are counted before symmetry."], "calculated": {"the local density approximation": [{"method": "LDA", "program": "our DFT code", "notes": ["Its PAW files were made for PBE, and in tests two programs' LDA formation energies typically differed by 0.01 eV per atom, and by 0.02 in oxides."], "values": {"formation energy": -1.018}, "volume_above_measured_percent": -5.2, "vCPU_hours": 0.023, "longest_run": "Our DFT code, LDA single point (4 atoms, 675 k-points): 5 s on 4 vCPUs (AMD EPYC)"}], "GGAs": [{"method": "BLYP", "program": "our DFT code", "values": {"formation energy": -0.903}, "volume_above_measured_percent": 5.4, "vCPU_hours": 0.019, "longest_run": "Our DFT code, BLYP relaxation (4 atoms, 196 k-points, 6 steps): 4 s on 4 vCPUs (AMD EPYC)"}, {"method": "PBE", "program": "VASP 6.6.1", "values": {"formation energy": -0.847}, "volume_above_measured_percent": 2.4}, {"method": "PBE", "program": "our DFT code", "values": {"formation energy": -0.843}, "volume_above_measured_percent": 2.4, "vCPU_hours": 0.02, "longest_run": "Our DFT code, PBE relaxation (4 atoms, 196 k-points, 5 steps): 4 s on 4 vCPUs (AMD EPYC)"}, {"method": "PBEsol", "program": "our DFT code", "values": {"formation energy": -0.884}, "volume_above_measured_percent": -1.5, "vCPU_hours": 0.023, "longest_run": "Our DFT code, PBEsol relaxation (4 atoms, 196 k-points, 6 steps): 4 s on 4 vCPUs (AMD EPYC)"}, {"method": "PBEsol", "program": "VASP 6.6.1", "values": {"formation energy": -0.891}, "volume_above_measured_percent": -1.4}, {"method": "revPBE", "program": "our DFT code", "values": {"formation energy": -0.765}, "volume_above_measured_percent": 5.6, "vCPU_hours": 0.021, "longest_run": "Our DFT code, revPBE single point (4 atoms, 675 k-points): 5 s on 4 vCPUs (AMD EPYC)", "notes_on_the_results": {"notes": ["Its formation energy is from fcc Sr (space group Fm-3m, ferromagnetic in revPBE, unlike the real metal), graphite (space group P6_3/mmc) and N₂ molecules."]}}, {"method": "RPBE", "program": "our DFT code", "values": {"formation energy": -0.765}, "volume_above_measured_percent": 6.6, "vCPU_hours": 0.027, "longest_run": "Our DFT code, RPBE relaxation (4 atoms, 196 k-points, 6 steps): 4 s on 4 vCPUs (AMD EPYC)", "notes_on_the_results": {"notes": ["Its formation energy is from fcc Sr (space group Fm-3m, ferromagnetic in RPBE, unlike the real metal), graphite (space group P6_3/mmc) and N₂ molecules."]}}], "GGAs with dispersion forces": [{"method": "BEEF-vdW", "program": "VASP 6.6.1", "values": {"formation energy": -0.904}, "volume_above_measured_percent": 3.8}, {"method": "optB86b-vdW", "program": "VASP 6.6.1", "values": {"formation energy": -0.952}, "volume_above_measured_percent": -0.5}, {"method": "optB88-vdW", "program": "VASP 6.6.1", "values": {"formation energy": -0.994}, "volume_above_measured_percent": -0.1}, {"method": "PBE+D3", "program": "our DFT code", "values": {"formation energy": -0.898}, "volume_above_measured_percent": 0.3, "vCPU_hours": 0.026, "longest_run": "Our DFT code, PBE+D3 single point (4 atoms, 675 k-points): 5 s on 4 vCPUs (AMD EPYC)"}, {"method": "rev-vdW-DF2", "program": "VASP 6.6.1", "values": {"formation energy": -0.935}, "volume_above_measured_percent": -0.2}, {"method": "revPBE+D3", "program": "our DFT code", "values": {"formation energy": -0.868}, "volume_above_measured_percent": 3.0, "vCPU_hours": 0.021, "longest_run": "Our DFT code, revPBE+D3 single point with band energies (4 atoms, 196 k-points, bands at 99 k-points): 5 s on 4 vCPUs (AMD EPYC)"}, {"method": "rVV10", "program": "VASP 6.6.1", "values": {"formation energy": -0.942}, "volume_above_measured_percent": 0.8}, {"method": "vdW-DF-cx", "program": "VASP 6.6.1", "values": {"formation energy": -0.923}, "volume_above_measured_percent": -0.8}, {"method": "vdW-DF2", "program": "VASP 6.6.1", "values": {"formation energy": -1.008}, "volume_above_measured_percent": 4.7}, {"method": "vdW-DF3-opt2", "program": "VASP 6.6.1", "values": {"formation energy": -0.953}, "volume_above_measured_percent": -1.0}], "meta-GGAs": [{"method": "LAK", "program": "VASP 6.6.1", "values": {"formation energy": -0.989}, "volume_above_measured_percent": 1.8}, {"method": "MS2", "program": "VASP 6.6.1", "values": {"formation energy": -0.811}, "volume_above_measured_percent": 0.4}, {"method": "OFR2", "program": "VASP 6.6.1", "notes": ["In our tests this functional took one or more elements, which it isn't run on, to energies that seem too low by over 0.1 eV per atom. A compound could do the same."], "values": {"formation energy": -0.874}, "volume_above_measured_percent": -1.3}, {"method": "revTPSS", "program": "VASP 6.6.1", "notes": ["In our tests this functional took one or more elements, which it isn't run on, to energies that seem too low by over 0.1 eV per atom. A compound could do the same."], "values": {"formation energy": -0.853}, "volume_above_measured_percent": 1.7}, {"method": "r²SCAN", "program": "our DFT code", "values": {"formation energy": -0.982, "cohesive energy": 5.73}, "volume_above_measured_percent": 0.4, "vCPU_hours": 0.032, "longest_run": "Our DFT code, r²SCAN relaxation (4 atoms, 196 k-points, 6 steps): 7 s on 4 vCPUs (Intel Xeon 6975P-C)", "notes_on_the_results": {"notes": ["Its formation energy is from fcc Sr (space group Fm-3m, ferromagnetic in r²SCAN, unlike the real metal; the moments lower it by about 8 meV per atom), graphite (space group P6_3/mmc) and N₂ molecules."]}}, {"method": "r²SCAN", "program": "VASP 6.6.1", "values": {"formation energy": -0.984, "cohesive energy": 5.72}, "volume_above_measured_percent": 0.4, "notes_on_the_results": {"notes": ["Its formation energy is from fcc Sr (space group Fm-3m, ferromagnetic in r²SCAN, unlike the real metal; the moments lower it by about 8 meV per atom), graphite (space group P6_3/mmc) and N₂ molecules."]}}, {"method": "r²SCAN", "program": "ABINIT 10.8.3", "notes": ["With this program's PAW files, the formation energies of some oxides, nitrides and fluorides lay 0.04 to 0.07 eV per atom from another program's in tests."], "values": {"formation energy": -0.994}, "volume_above_measured_percent": 0.7, "notes_on_the_results": {"notes": ["Its formation energy is from fcc Sr (space group Fm-3m, ferromagnetic in r²SCAN, unlike the real metal; the moments lower it by about 8 meV per atom), graphite (space group P6_3/mmc) and N₂ molecules."]}}, {"method": "r²SCAN+D3", "program": "our DFT code", "values": {"formation energy": -1.01}, "volume_above_measured_percent": -0.6, "vCPU_hours": 0.029, "longest_run": "Our DFT code, r²SCAN+D3 single point (4 atoms, 675 k-points): 7 s on 4 vCPUs (AMD EPYC)", "notes_on_the_results": {"notes": ["Its formation energy is from fcc Sr (space group Fm-3m, ferromagnetic in r²SCAN+D3, unlike the real metal; the moments lower it by about 8 meV per atom), graphite (space group P6_3/mmc) and N₂ molecules."]}}, {"method": "r²SCAN+D4", "program": "our DFT code", "values": {"formation energy": -1.006}, "volume_above_measured_percent": -0.4, "vCPU_hours": 0.028, "longest_run": "Our DFT code, r²SCAN+D4 single point (4 atoms, 675 k-points): 7 s on 4 vCPUs (AMD EPYC)", "notes_on_the_results": {"notes": ["Its formation energy is from fcc Sr (space group Fm-3m, ferromagnetic in r²SCAN+D4, unlike the real metal; the moments lower it by about 8 meV per atom), graphite (space group P6_3/mmc) and N₂ molecules."]}}, {"method": "r²SCAN+rVV10", "program": "our DFT code", "values": {"formation energy": -1.01, "cohesive energy": 5.82}, "volume_above_measured_percent": -0.9, "vCPU_hours": 0.033, "longest_run": "Our DFT code, r²SCAN+rVV10 single point with band energies (4 atoms, 196 k-points, bands at 15 k-points): 10 s on 4 vCPUs (AMD EPYC 7R43)", "notes_on_the_results": {"notes": ["Its formation energy is from fcc Sr (space group Fm-3m, ferromagnetic in r²SCAN+rVV10, unlike the real metal; the moments lower it by about 8 meV per atom), graphite (space group P6_3/mmc) and N₂ molecules."]}}, {"method": "r²SCAN-L", "program": "VASP 6.6.1", "notes": ["In our tests this functional took one or more elements, which it isn't run on, to energies that seem too low by over 0.1 eV per atom. A compound could do the same."], "values": {"formation energy": -0.93}, "volume_above_measured_percent": -0.1}, {"method": "SCAN", "program": "VASP 6.6.1", "values": {"formation energy": -0.972}, "volume_above_measured_percent": -1.0, "notes_on_the_results": {"notes": ["Its formation energy is from fcc Sr (space group Fm-3m, ferromagnetic in SCAN, unlike the real metal), graphite (space group P6_3/mmc) and N₂ molecules."]}}], "hybrid functionals": [{"method": "B3LYP", "program": "our DFT code", "values": {"formation energy": -0.948}, "volume_above_measured_percent": 3.1, "vCPU_hours": 0.08, "longest_run": "Our DFT code, r²SCAN relaxation (4 atoms, 196 k-points, 6 steps): 7 s on 4 vCPUs (Intel Xeon 6975P-C)"}, {"method": "HSE06", "program": "our DFT code", "values": {"formation energy": -0.865}, "volume_above_measured_percent": 0.7, "vCPU_hours": 0.11, "longest_run": "Our DFT code, HSE06 relaxation (4 atoms, 49 k-points, 4 steps): 8 s on 16 vCPUs (Intel Xeon)", "notes_on_the_results": {"notes": ["Its formation energy is from fcc Sr (space group Fm-3m, ferromagnetic in the lowest state that our search found in HSE06, unlike the real metal; the moments lower it by about 5 meV per atom), graphite (space group P6_3/mmc) and N₂ molecules."]}}, {"method": "HSE06", "program": "VASP 6.6.1", "values": {"formation energy": -0.872}, "volume_above_measured_percent": 0.9}, {"method": "HSE06+D3", "program": "our DFT code", "values": {"formation energy": -0.932}, "volume_above_measured_percent": -2.2, "vCPU_hours": 0.099, "longest_run": "Our DFT code, HSE06+D3 relaxation (4 atoms, 49 k-points, 5 steps): 9 s on 16 vCPUs (Intel Xeon)", "notes_on_the_results": {"notes": ["Its formation energy is from fcc Sr (space group Fm-3m, ferromagnetic in the lowest state that our search found in HSE06+D3, unlike the real metal; the moments lower it by about 5 meV per atom), graphite (space group P6_3/mmc) and N₂ molecules."]}}, {"method": "HSEsol", "program": "our DFT code", "values": {"formation energy": -0.908}, "volume_above_measured_percent": -2.1, "vCPU_hours": 0.33, "longest_run": "Our DFT code, HSEsol relaxation (4 atoms, 49 k-points, 5 steps): 60 s on 16 vCPUs (Intel Xeon)", "notes_on_the_results": {"notes": ["Its formation energy is from fcc Sr (space group Fm-3m, ferromagnetic in the lowest state that our search found in HSEsol, unlike the real metal), graphite (space group P6_3/mmc) and N₂ molecules."]}}, {"method": "PBE0", "program": "our DFT code", "values": {"formation energy": -0.876}, "volume_above_measured_percent": 0.7, "vCPU_hours": 0.11, "longest_run": "Our DFT code, PBE0 relaxation (4 atoms, 49 k-points, 4 steps): 11 s on 16 vCPUs (Intel Xeon)"}, {"method": "r²SCAN0", "program": "our DFT code", "values": {"formation energy": -0.972}, "volume_above_measured_percent": -0.3, "vCPU_hours": 0.082, "longest_run": "Our DFT code, r²SCAN relaxation (4 atoms, 196 k-points, 6 steps): 7 s on 4 vCPUs (Intel Xeon 6975P-C)", "notes_on_the_results": {"notes": ["Its formation energy is from fcc Sr (space group Fm-3m, ferromagnetic in the lowest state that our search found in r²SCAN0, unlike the real metal), graphite (space group P6_3/mmc) and N₂ molecules."]}}, {"method": "r²SCANh", "program": "our DFT code", "values": {"formation energy": -0.977}, "volume_above_measured_percent": 0.2, "vCPU_hours": 0.16, "longest_run": "Our DFT code, r²SCANh relaxation (4 atoms, 49 k-points, 4 steps): 23 s on 16 vCPUs (Intel Xeon)", "notes_on_the_results": {"notes": ["Its formation energy is from fcc Sr (space group Fm-3m, ferromagnetic in the lowest state that our search found in r²SCANh, unlike the real metal; the moments lower it by about 15 meV per atom), graphite (space group P6_3/mmc) and N₂ molecules."]}}]}, "without_a_value": [{"methods": ["AM05 in VASP"], "why": "It ran, and gave no value of this that we count. Its report says: Elemental C couldn't be calculated in AM05, so there is no formation energy."}]}